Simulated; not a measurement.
{"formula": "KSrPS4", "space_group": "Pnma", "property": "effective masses", "method": {"name": "r²SCAN+rVV10 without spin–orbit coupling or phonons, as the bare bands' conductivity masses, averaged over each edge's carriers at 300 K", "program": "The DFT code and BoltzTraP2 26.3.1", "known_error": "In our tests against HSE06 with spin–orbit coupling, r²SCAN's mean masses were 8% off for the electrons of 12 semiconductors and 13% off for the holes of nine, which were mostly too light."}, "notes": ["A carrier's mass is the harmonic mean over directions.", "The distance to the next band is the least at one k-point, among the states within 0.1 eV of the edge.", "Values are capped at 50 mₑ. A heavier mass is only rough, and the interpolation's noise can make it far too light.", "Coordinates of k are in the reciprocal axes of the conventional cell.", "The remaining notes are on the crystal's structure and ground state.", "The gap in r²SCAN+rVV10 is typically 20 to 30% too narrow, by our tests."], "values": {"electron_mass_mₑ": 1.1, "electron_masses_by_direction_mₑ": {"along b": 0.51, "along c": 1.3, "along a": "over 50"}, "electron_density_of_states_mass_mₑ": 2.5, "effective_density_of_conduction_states_at_300_K_per_cm3": 9.9e+19, "conduction_bottom_at": "zone-boundary point k = (0, 0, 0.5)", "distance_to_the_next_conduction_band_eV": 0.0, "hole_mass_mₑ": 1.3, "hole_masses_by_direction_mₑ": {"along b": 0.48, "along c": 4.2, "along a": 12}, "hole_density_of_states_mass_mₑ": 3.0, "effective_density_of_valence_states_at_300_K_per_cm3": 1.3e+20, "valence_top_at": "near k = (0, 0, 0.35)", "distance_to_the_next_valence_band_eV": 0.0}, "structure": {"cell": {"a": 16.677, "b": 6.62, "c": 6.549}, "sites": [["K", "4c", 0.2117, 0.25, 0.0235], ["Sr", "4c", 0.4768, 0.25, 0.21], ["P", "4c", 0.4014, 0.25, 0.7214], ["S", "4c", 0.0222, 0.25, 0.8435], ["S", "4c", 0.3305, 0.25, 0.4696], ["S", "8d", 0.1224, 0.5028, 0.3981]], "relaxed_in": "r²SCAN+rVV10", "starting_structure": "a measured one from the Crystallography Open Database"}, "ground_state": {"method": "r²SCAN+rVV10", "program": "dft", "energy_above_hull_meV_per_atom": 0, "magnetic_order": "none"}, "notes_on_the_results": {"notes": ["Electrons, whose edge lies at the zone-boundary point k = (0, 0, 0.5): 0.51 mₑ along b, 1.28 along c and 160 along a, with a harmonic mean of 1.09. Their density-of-states mass, with all bands and valleys, is 2.49 mₑ. Two bands meet at the edge."]}, "run_times": {"this_property": ["r²SCAN+rVV10 single point with band energies, 6 runs (28 atoms, 18 k-points): from 13 s (bands at 24 k-points) to 71 s (bands at 320 k-points) on 16 vCPUs (AMD EPYC), summing to 4.3 min.", "r²SCAN+rVV10 single point with band energies (28 atoms, 18 k-points, bands at 1 k-point): 15 s on 4 vCPUs (AMD EPYC).", "BoltzTraP2, band interpolation and Boltzmann transport (28 atoms, 14 bands, 406 irreducible k-points): 6 s on 4 vCPUs (AMD EPYC).", "Together these used 71 vCPU-minutes."]}}